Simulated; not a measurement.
{"formula": "BiRhSbO6", "space_group": "P-31c", "property": "magnetocrystalline anisotropy and orbital moments", "method": {"name": "r²SCAN with spin–orbit coupling, by second variation with a local stand-in for r²SCAN's exchange–correlation kernel in the spins' response", "program": "dft", "known_error": "On 20 ferromagnetic metals in our tests, given their measured structures and orders, it had the measured easy direction for 15 and the anisotropy constant within a factor of two for 10, but another order can reverse its sign."}, "notes": ["These values belong to the calculated collinear order, which may well not be the real one, and another order would have others.", "The finest k-mesh has 1,568 points, with 133 empty bands and a smearing of 0.1 eV.", "The remaining notes are on the crystal's structure and ground state.", "Without a U, r²SCAN can turn an insulating oxide or halide with moments into a metal.", "The magnetic orders were compared without spin–orbit coupling, which is strong on Rh, and can change which is lowest.", "r²SCAN can give a metal moments that are too large, or that the real one lacks, and can choose the wrong order."], "values": {"anisotropy_constant_MJ_per_m3": null}, "structure": {"cell": {"a": 5.246, "c": 9.858}, "sites": [["Bi", "2b", 0, 0, 0], ["Rh", "2c", "1/3", "2/3", 0.25], ["Sb", "2d", "2/3", "1/3", 0.25], ["O", "12i", 0.0007, 0.366, 0.1395]], "relaxed_in": "r²SCAN", "starting_structure": "a calculated one from the Alexandria database"}, "ground_state": {"method": "r²SCAN", "program": "dft", "energy_above_hull_meV_per_atom": 70, "magnetic_order": "ferromagnetic"}, "notes_on_the_results": {"notes": ["None of the figures below is given as a value, since it is an oxide or a halide that comes out as a metal, which is often false and then spoils the anisotropy.", "Spin–orbit coupling is added to the collinear state by second variation. In r²SCAN the spin moments within atomic spheres are Rh 0.42, O 0.06 μB. The net spin moment gives μ₀M = 0.09 T.", "The spins come out lying in the plane at right angles to c. Along c they cost 1.14 meV per magnetic atom more, so K = −1.55 MJ/m³, to within about 0.23 from the k-points and their smearing.", "Orbital moments within atomic spheres, in second variation, with the spins along c and then along [1 −1 0], and positive where parallel to the atom's spin: Rh 0.060 and 0.082; O 0.002 and 0.004 μB."]}, "run_times": {"this_property": ["r²SCAN single point with force-theorem magnetic anisotropy, 2 runs (18 atoms, 196 k-points, spin-polarised): 57 s and 2.2 min (1,568-point k-mesh for the non-self-consistent bands) on 16 vCPUs (AMD EPYC).", "pymatgen, Ewald sums of magnetic dipoles: 1 s on 4 vCPUs (Intel Xeon).", "Together these used 50 vCPU-minutes."]}}